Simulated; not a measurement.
{"step": "CH3CH2I* → CH2CH2I* + H*", "covered_by": "I*, 6 in the cell, or 5.3 a nm²", "face": "Mo(110)", "about": "Part of a network of reactions for the thermal atomic layer deposition of Mo on itself. The slab was cut from the crystal at rev-vdW-DF2's lattice (a = 3.149 Å), and is 6.7 Å thick, with its lowest 50% of atoms held. In rev-vdW-DF2's tests of this slab with Cl, CO and an adatom, a finer k-mesh than the energies' moved an energy of adsorption by up to 0.03 eV (1.5%), a wider cell (where the site was the same) by 0.02 eV (0.8%), and more held layers by 0.02 eV (0.9%), where the percentages are of those energies' mean size. ", "method": "Plane-wave PAW DFT in our DFT code. rev-vdW-DF2 made the structures and vibrations, from starts that learned potentials proposed, and r²SCAN+rVV10, optB88-vdW and RPBE are single points on those structures. optB88-vdW is close kin to rev-vdW-DF2, so their agreement shows little. RPBE has no dispersion, so it binds large fragments too weakly, to the slab and to each other. A star marks what is adsorbed. Energies are electronic, with no zero-point energy unless they say so. PET-MAD ran with D3 dispersion. The slab is Mo64, with its lowest 32 atoms held, in a cell of 1.12 nm² by 25 Å, with a dipole correction. Its k-mesh is 2×2 shifted for structures and 3×3 for energies, which are extrapolated from a Gaussian smearing of 0.2 eV. Each energy had a search for lower electronic states. rev-vdW-DF2's also tested for a magnet, and the other methods have spin only where it found one. In a bond or a structure the slab's atoms are marked (s) and the layer's (l), and z is from the slab's highest atom under the layer alone. Atoms count as bonded within 1.22 times the sum of their covalent radii plus 0.1 Å, and hollows of different stacking aren't told apart. Wavenumbers are with the slab held still, so by the reduced mass the stretch of a bond to one of its atoms is too low, by up to about half where that atom is much the lighter. The layer is held still too, so the stretch of a heavy atom's bond to one of its light atoms can be several times too low. The layer's copies are spectators, and whatever the equation names is added to them. Every structure has that same count, which stay whole on the slab but are arranged anew, and its energy is taken against the layer alone, as its own search arranged it, which needn't be the lowest way. What is added can squeeze the spectators into the rest of a small cell, which can cost more than on a wide face at this coverage. Only a metal atom that is added, bare or in a complex, may bond to spectators, and not if one of its ligands is their like. Any other bond to one counts as another species, and so as another step. Whether such a layer would form, or last at a process's temperature, isn't tested here. Each reactant and product is at its lowest found, in a cell of its own with the whole layer.", "the_layer_alone_in_rev-vdW-DF2": {"copies_by_their_bonds": {"I to 3 Mo": 6}}, "search": "The learned potential PET-MAD began 18 scans and 40 guesses with the bonds half made, tried tops in 80 further arrangements of the spectators, and refined the lowest. DFT tried 1 of its lowest paths, and a lower one may exist. Moves between sites, of the spectators too, are taken to be faster than the step.", "known_errors": ["Against 15 barriers of small molecules on Ru, Rh, Ir and NiAl, derived from measurements (three are those of functionals that match molecular beams, one of them RPBE), the mean absolute error was 0.41 eV (46% of the mean size) in rev-vdW-DF2, 0.50 (55%) in r²SCAN+rVV10, 0.35 (39%) in optB88-vdW and 0.16 (18%) in RPBE. On average rev-vdW-DF2 put the 7 from the gas 0.56 eV (77%) too low, the 5 splittings on the surface 0.29 eV (31%) too low and the 3 recombinations 0.28 eV (22%) too high. In rev-vdW-DF2, 29 differences between them of over 0.2 eV (0.87 on average) were 58% off, and 86% had the right sign. So rev-vdW-DF2 missed our pass mark (0.2 eV and 25%, with differences under 50% off and 85% right in sign). RPBE met it. Trends between faces are barely tested. No measured case had a halogen, a precursor or a large ligand, or was on Mo or a silicide.", "That check is of clean faces. Among spectators only two values were checked, water's binding among O on Ru and CO's barrier to burning among O on Rh (with 0.44 of a layer, against the measured 0.5), and the mean absolute error was 0.18 eV (20% of the mean size) in rev-vdW-DF2, 0.33 (37%) in r²SCAN+rVV10, 0.18 (21%) in optB88-vdW and 0.27 (30%) in RPBE. These are too few for a pass.", "A lower arrangement may exist. A fragment that is no step's reactant has seldom had such a start.", "Of 161 random states and tops on covered faces, a search twice as long from another seed found one lower by over 0.1 eV for 29 (18%), by 1.12 eV at most, and only a higher one for 25. It found one for 1 of the 2 that had none.", "In 14 random cases with no spin in the narrower cells, VASP's r²SCAN+rVV10 gave the saddles' heights over their two ends within 0.008 eV of this program's on average (1.0% of their mean size), and 0.04 eV at worst."], "outcome": "The top is a saddle that was converged on DFT's forces, with a negative curvature along its mode. DFT relaxations from its two sides gave the structures before and after it. Those could stop at 0.05 eV/Å, so either may be a shelf and no true minimum. The saddle's mode hardly changes the reacting C–H distance, so it's mainly another motion, such as a turn, a slide or an approach to the slab.", "top_above_the_reactants_eV": {"covered": {"rev-vdW-DF2": 0.55, "r²SCAN+rVV10": 0.69, "optB88-vdW": 0.54, "RPBE": 0.87, "range": "0.33 eV, 50% of their mean size (0.15 eV without RPBE)"}}, "top_above_the_free_molecule_eV": {"covered": {"rev-vdW-DF2": -0.22, "r²SCAN+rVV10": -0.22, "optB88-vdW": -0.23, "RPBE": 1.19, "range": "1.42 eV, 305% of their mean size (0.01 eV without RPBE)", "signs": "differ, but only by RPBE's"}}, "top_above_the_products_eV": {"covered": {"rev-vdW-DF2": 0.13, "r²SCAN+rVV10": 0.29, "optB88-vdW": 0.09, "RPBE": 0.23, "range": "0.20 eV, 108% of their mean size (0.20 eV without RPBE)"}}, "reaction_energy_eV": {"covered": {"rev-vdW-DF2": 0.42, "r²SCAN+rVV10": 0.4, "optB88-vdW": 0.45, "RPBE": 0.64, "range": "0.24 eV, 50% of their mean size (0.05 eV without RPBE)", "signs": "agree"}, "clean": {"rev-vdW-DF2": 0.33, "r²SCAN+rVV10": 0.28, "optB88-vdW": 0.39, "RPBE": 0.4}}, "rates": {"about": "By transition-state theory, at kT/h over the highest in free energy of the top and the two sides, with no tunnelling, diffusion or count of equivalent paths. Where two fragments meet, a constant is per site, and is to be multiplied by both coverages. The adsorbate's atoms vibrate harmonically on a rigid slab, with imaginary modes and those under 50 cm⁻¹ raised to that, which understates the entropy of what is loosely bound. They leave out the layer's own vibrations and the entropy of its arrangements.", "°C": [200, 300, 400], "forward": {"rev-vdW-DF2_zero_point_change_to_the_top_eV": -0.12, "rev-vdW-DF2_prefactor_over_the_top_at_300_°C_per_s": "2.5e+12", "log10_rate_constant_per_s": {"rev-vdW-DF2": [7.8, 8.6, 9.2], "r²SCAN+rVV10": [6.2, 7.3, 8.1], "optB88-vdW": [7.8, 8.6, 9.2], "RPBE": [4.3, 5.7, 6.8], "range": [3.5, 2.9, 2.4], "range_without_RPBE": [1.6, 1.3, 1.1]}}, "backward": {"rev-vdW-DF2_zero_point_change_to_the_top_eV": 0.02, "rev-vdW-DF2_prefactor_over_the_top_at_300_°C_per_s": "4.2e+13", "log10_rate_constant_per_s": {"rev-vdW-DF2": [11.9, 12.3, 12.6], "r²SCAN+rVV10": [10.2, 10.9, 11.4], "optB88-vdW": [12.4, 12.7, 12.9], "RPBE": [10.9, 11.4, 11.8], "range": [2.2, 1.8, 1.5], "range_without_RPBE": [2.2, 1.8, 1.5]}}, "from_the_gas": {"about": "Of an ideal gas that is trapped at every collision, and then either leaves or takes this step, on 15 sites a nm². It assumes a free way to where the path begins, which may be a ready hole in the layer, so the real chance may be orders of magnitude lower.", "collisions_per_site_and_s_at_10_Pa": [6500.0, 5900.0, 5400.0], "log10_chance_per_collision_if_the_way_in_is_free": {"rev-vdW-DF2": [-1.1, -1.5, -1.7], "r²SCAN+rVV10": [-1.1, -1.5, -1.7], "optB88-vdW": [-1.0, -1.4, -1.6], "RPBE": [-16.0, -13.8, -12.2], "range": [15.0, 12.4, 10.6], "range_without_RPBE": [0.1, 0.1, 0.1]}}}, "in_rev-vdW-DF2": {"apart": {"CH3CH2I*": "I to 1 Mo", "CH2CH2I*": "C to 2 Mo", "H*": "H to 3 Mo"}, "along_the_path": {"before": {"eV_against_the_top_on_the_structures_mesh": -0.15, "parting_C1–H3_Å": 1.11, "bonded": "I to 2 Mo"}, "top": {"eV_against_the_top_on_the_structures_mesh": 0.0, "parting_C1–H3_Å": 1.17, "bonded": "I to 3 Mo"}, "after": {"eV_against_the_top_on_the_structures_mesh": -1.17, "parting_C1–H3_Å": 3.18, "bonded": "H to 3 Mo; I to 3 Mo"}}, "at_the_top": {"bonds_to_the_slab_Å": {"I8–Mo(s)": [2.75, 2.95, 3.16]}, "own_bonds_Å": {"C1–H2": 1.1, "C1–H3": 1.17, "C1–H4": 1.1, "C1–C5": 1.46, "C5–H6": 1.09, "C5–H7": 1.09}, "bader_charge_e": -0.34, "bader_charges_e": {"C1": -0.01, "H2": 0.01, "H3": -0.02, "H4": 0.02, "C5": -0.11, "H6": 0.03, "H7": 0.03, "I8": -0.28}, "work_function_eV": {"the_layer_alone": 4.17, "with_it": 4.0}, "wavenumbers_cm-1": "66i 52 61 79 120 129 141 258 272 546 717 826 961 1069 1145 1243 1344 1390 1430 2116 2944 3015 3046 3138", "to_the_nearest_spectators_Å": ["H4–I(l) 3.11", "H4–I(l) 3.27", "I8–I(l) 3.87"]}}, "notes": ["The clean face's top is no saddle.", "Past the top further bonds part, to give C2H4* + H* + I*, so the path doesn't end at the equation's products.", "Where a top lies below the reactants or the products, the barrier is only the rise to the higher of those.", "In RPBE the reactant lies above the free molecule at this structure, so barriers and rates from that state mean little there."], "doubts": ["The barrier to getting through the layer from the gas has no estimate here, and may be what limits this step.", "Some of these results are doubtful; see the notes after them."], "notes_on_the_results": {"doubts": ["In rev-vdW-DF2 4 of 5 starts of CH2CH2I* on the clean face didn't stay as they were. The lowest of those became C2H4* + I*, 3.02 eV below the given state, which may be short-lived."]}, "run_times": ["a search for a fragment's layers with the learned potential PET-MAD (74 atoms): 528 s on 16 vCPUs (AMD EPYC).", "anneals by molecular dynamics, and relaxations with a learned potential, and not DFT (70 atoms): 91 s on one shared H100.", "relaxations with a learned potential, and not DFT (70 atoms): 1 s on one shared H100.", "rev-vdW-DF2 relaxation of a slab in our DFT code, 4 runs (70 atoms): 46 to 75 s each on 16 vCPUs (AMD EPYC).", "rev-vdW-DF2 single point on a slab in our DFT code, with a search for lower electronic states, 4 runs (70 to 78 atoms): 30 to 511 s each on 16 vCPUs (AMD EPYC, Intel Xeon).", "a search for a fragment's poses with the learned potential PET-MAD (72 atoms): 280 s on 16 vCPUs (AMD EPYC).", "a search for a step's saddles with the learned potential PET-MAD, 2 runs (72 to 78 atoms): 618 to 1,140 s each on 16 vCPUs (AMD EPYC).", "a search for a fragment's poses among spectators with the learned potential PET-MAD (78 atoms): 187 s on 16 vCPUs (AMD EPYC).", "rev-vdW-DF2 search for a saddle and its ends in our DFT code, with the learned potential PET-MAD choosing the steps (78 atoms): 686 s on 16 vCPUs (Intel Xeon).", "r²SCAN+rVV10 single point on a slab in our DFT code, with a search for lower electronic states, 2 runs (70 to 78 atoms): 139 to 316 s each on 16 vCPUs (AMD EPYC).", "optB88-vdW single point on a slab in our DFT code, with a search for lower electronic states, 2 runs (70 to 78 atoms): 71 to 159 s each on 16 vCPUs (AMD EPYC, Intel Xeon).", "RPBE single point on a slab in our DFT code, with a search for lower electronic states, 2 runs (70 to 78 atoms): 58 to 62 s each on 16 vCPUs (AMD EPYC).", "rev-vdW-DF2 force constants of an adsorbate by finite differences in our DFT code, 2 runs (78 atoms): 389 to 487 s each on 16 vCPUs (AMD EPYC)."]}